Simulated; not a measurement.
{"formula": "LaPrZr2O7", "space_group": "Imma", "property": "relaxed structure and formation energy", "method": {"name": "r²SCAN", "program": "our DFT code", "known_error": "On compounds of trivalent lanthanides with 4f in the core in our tests, it missed measured volumes by 1.5% and five formation enthalpies by 0.1 eV per atom on average. Its competing phases and elements may have used any of our builds. Put on one zero, their energies agreed within 0.13 meV per atom in nine of ten, but about one magnetic run in fifty ended in another state."}, "notes": ["A learned potential took the relaxation's first steps, and DFT finished it. No distortion of lower symmetry was looked for, except any that an order of spins or orbitals brings, so the crystal may be unstable against one.", "The hull is built from a list of measured and predicted phases of these elements, in the same method. Most of those were relaxed by a learned potential and then loosely by DFT, which in a few left the potential's cell as it was.", "A label such as Zr1 counts that element's sites, in the structure's order.", "Our list of phases has no other structure of this formula, so none was compared.", "Pr is calculated as trivalent, with its 4f electrons held in the core, so their moment and levels are left out. Its PAW file is pslibrary's, regenerated with an added f projector that was set by agreement with VASP.", "Holding 4f in the core leaves false steps in formation energy from one lanthanide to the next. In our tests against measurement, and relative to La₂O₃, the sesquioxides in plain r²SCAN are bound too weakly by 0.4 eV for each Pr, 0.25 for Nd and 0.1 for Sm, and too strongly by up to 0.1 for Tb to Er and 0.2 for Tm. Gd's and Lu's, with 4f in the valence, are 0.15 and 0.2 too weak on that scale. The steps are smaller in alloys. The energy above the hull mostly cancels these steps. A frozen 4f shell overstates the lanthanides' contraction. In our r²SCAN tests against measured cells, insulators' volumes were typically 2% too large with Pr or Nd and 1 to 2% too small with Dy to Tm, against 0.5% too large with Y, La or Lu. Pr's filled 4f level can really lie above the anions' bands, and narrow the gap greatly. Pr₂O₃'s measured optical gap is 3.9 eV (quoted by Boust et al., arXiv:2110.00400), while in our test HSE06 gave 5.3 with Pr's 4f shell frozen.", "The gap in r²SCAN is usually too narrow, unless a real 4f level lies inside it."], "values": {"formation_energy_eV_per_atom": -3.764, "energy_above_hull_meV_per_atom": 0, "band_gap_eV": 4.38, "gap_is_direct": false, "least_direct_gap_eV": 4.41, "density_g_per_cm3": 6.07, "volume_Å3_per_atom": 14.27, "magnetic_order_without_4f_moments": "none", "dimensions_of_bonding": 3, "is_polar": false, "nearest_neighbours_Å": {"Zr–O": 2.1, "La–O": 2.34, "Pr–O": 2.34}, "neighbours": {"La": "8 O (2 at 2.34, 2 at 2.63 and 4 at 2.64 Å, the nearest two 180° apart)", "Pr": "8 O (2 at 2.34, 4 at 2.62 and 2 at 2.63 Å, the nearest two 180° apart)", "Zr1 and Zr2": "6 O at 2.10 Å [ZrO₆ octahedron, angles 82 to 98°]", "O1": "2 La at 2.34 Å and 2 Pr at 2.34 Å", "O2": "2 Zr at 2.10 Å (130° apart) and 2 La at 2.63 Å", "O3": "2 Zr at 2.10 Å (130° apart) and 2 Pr at 2.63 Å", "O4": "2 Zr at 2.10 Å (130° apart), 1 Pr at 2.62 Å and 1 La at 2.64 Å"}, "shortest_distances_of_other_pairs_Å": {"La–La": 3.81, "Pr–Zr": 3.81, "Zr–Zr": 3.81, "La–Pr": 3.81, "La–Zr": 3.81, "Pr–Pr": 3.82}, "lowest_mixture_of_other_formulas": [{"formula": "La2Zr2O7", "space_group": "Fd-3m", "share_of_atoms": 0.5, "formation_energy_eV_per_atom": -3.801, "structure_is_from": "the Materials Project"}, {"formula": "Pr2Zr2O7", "space_group": "Fd-3m", "share_of_atoms": 0.5, "formation_energy_eV_per_atom": -3.728, "structure_is_from": "the Materials Project"}], "energy_above_that_mixture_meV_per_atom": 0}, "structure": {"cell": {"a": 7.619, "b": 7.638, "c": 10.789}, "sites": [["La", "4c", 0.25, 0.25, 0.25], ["Pr", "4a", 0, 0, 0], ["Zr", "4b", 0, 0, 0.5], ["Zr", "4d", 0.25, 0.25, 0.75], ["O", "4e", 0, 0.25, 0.1247], ["O", "4e", 0, 0.25, 0.4184], ["O", "4e", 0, 0.25, 0.8329], ["O", "16j", 0.2079, 0.0433, 0.6246]], "relaxed_in": "r²SCAN", "before_relaxation": {"source": "a guess, made by putting other elements into another crystal's structure, and relaxing or resizing it with learned potentials", "space_group": "Imma", "cell": {"a": 7.612, "b": 7.619, "c": 10.772}, "sites": [["La", "4c", 0.25, 0.25, 0.25], ["Pr", "4a", 0, 0, 0], ["Zr", "4b", 0, 0, 0.5], ["Zr", "4d", 0.25, 0.25, 0.75], ["O", "4e", 0, 0.25, 0.1247], ["O", "4e", 0, 0.25, 0.418], ["O", "4e", 0, 0.25, 0.8333], ["O", "16j", 0.2082, 0.043, 0.6245]]}}, "notes_on_the_results": {"notes": ["Through its 8 O, La shares edges with 2 La, 4 Pr and 6 Zr. Through its 8 O, Pr shares edges with 4 La, 2 Pr and 6 Zr. Through its 6 O, Zr1 shares edges with 4 La and 2 Pr, and corners with 6 Zr (Zr–O–Zr 130°). Through its 6 O, Zr2 shares edges with 2 La and 4 Pr, and corners with 6 Zr (Zr–O–Zr 130°).", "The formation energy is relative to double hcp La, double hcp Pr, ω-Zr (lower in r²SCAN than its usual form) and O₂ molecules.", "The relaxed crystal is itself among the listed phases, one built by analogy with a form of LaNdZr₂O₇.", "No moments survive from a start with parallel spins.", "The band gap is indirect, from the zone-boundary point k = (0, 0, 1) to Γ. The least direct gap lies at Γ. Here k is in the reciprocal axes of the conventional cell."]}, "run_times": {"relaxation_and_ground_state": ["The learned potential PET-OMat, first guess at the structure, which DFT may not use (22 atoms): 10 s on 4 vCPUs (AMD EPYC).", "Our DFT code, r²SCAN single point, 2 runs (22 atoms): 16 s (3×3×3 k-mesh, spin-polarised) and 25 s (5×5×5 k-mesh) on 4 vCPUs (Intel Xeon).", "Our DFT code, r²SCAN relaxation (22 atoms, 3×3×3 k-mesh, 5 steps): 20 s on 4 vCPUs (Intel Xeon).", "Our DFT code, r²SCAN single point with band energies (22 atoms, 3×3×3 k-mesh, bands at 55 k-points): 16 s on 16 vCPUs (Intel Xeon).", "Our DFT code, r²SCAN single point with band energies (22 atoms, 3×3×3 k-mesh, bands at 13 k-points): 19 s on 4 vCPUs (Intel Xeon).", "Together these used 10 vCPU-minutes."]}}